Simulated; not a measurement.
{"formula": "Y4Pd", "space_group": "I-42d", "property": "plasma frequency and Fermi velocity", "method": {"name": "r²SCAN", "program": "The DFT code and BoltzTraP2 26.3.1", "known_error": "In our tests on 28 metals, its plasma frequencies missed the measured ones by 13% in the median and were mostly too high, most of all in the magnets Fe and FeSn, at 1.7 and 2.6 times the measured."}, "notes": ["BoltzTraP2 interpolated the bands from 453 irreducible k-points. The sums over the Fermi surface are at 300 K, without spin–orbit coupling. The plasma frequency is Drude's, unscreened. All electrons are taken to have one mean free path λ, which isn't calculated. Correlations that make electrons heavier are left out.", "These are the figures of the magnetic order that is given, and can change much with that order."], "caution": "The crystal's structure or ground state is in some doubt; see the notes after the results.", "values": {"plasma_frequency_eV": 1.49, "rms_fermi_velocity_1e5_m_per_s": 1.76, "resistivity_times_mean_free_path_1e-16_ohm_m2": 41.9, "lowest_plasma_frequency_eV": 1.12, "highest_plasma_frequency_eV": 1.65, "resistivity_times_mean_free_path_along_best_axis_1e-16_ohm_m2": 34.8, "resistivity_times_mean_free_path_along_worst_axis_1e-16_ohm_m2": 71.0, "spin_polarisation_of_current_percent": 52}, "structure": {"cell": {"a": 8.78, "c": 7.907}, "sites": [["Y", "16e", 0.0345, 0.2015, 0.3439], ["Pd", "4a", 0, 0, 0]], "relaxed_in": "r²SCAN", "starting_structure": "a calculated one from the Alexandria database"}, "ground_state": {"method": "r²SCAN", "program": "dft", "energy_above_hull_meV_per_atom": 95, "magnetic_order": "ferromagnetic", "kind_of_order_is_decided_in_this_method": false}, "notes_on_the_results": {"notes": ["The plasma frequency is 1.65 eV in the ab plane and 1.12 along c, with a root mean square of 1.49.", "The resistivity times λ is 34.8 × 10⁻¹⁶ Ω m² in the ab plane and 71.0 along c, with a harmonic mean of 41.9.", "The mean plasma frequency is 1.30 eV for the majority spin and 0.73 eV for the minority spin, which add in squares. In these sums the two spins have 0.61 and 0.24 states per eV and atom, with root-mean-square velocities of 1.80 and 1.63 × 10⁵ m/s. With one relaxation time, the current's spin polarisation is 52%, in favour of the majority spin.", "The remaining notes are on the crystal's structure and ground state.", "DFT often gives a metal weak moments that the real one lacks, so this one's may not be real."]}, "run_times": {"this_property": ["r²SCAN single point with band energies, 7 runs (10 atoms, 7×7×7 k-mesh, spin-polarised): from 24 s (bands at 36 k-points) to 2.0 min (bands at 320 k-points) on 16 vCPUs, summing to 8.7 min.", "BoltzTraP2, band interpolation and Boltzmann transport, 4 runs (10 atoms): from 4 s (17 bands, 36 irreducible k-points) to 6 s (17 bands, 453 irreducible k-points) on 4 vCPUs (AMD EPYC), summing to 19 s.", "Together these used 2.3 vCPU-hours."]}}